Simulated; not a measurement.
{"formula": "Ba3Sb2O", "space_group": "Pbam", "property": "point defect", "of": {"defect": "interstitial H"}, "method": {"name": "DD-RSH-CAM supercell at one k-point, with the atoms held where r²SCAN+rVV10 left them after a search in PBEsol, and corrected for its size", "program": "Our DFT code for the hybrid's energies, with VASP 6.6.1 for the search and the defect's orbitals, our DFT code for the band gap and the permittivities, and pydefect 0.10.1 for the correction", "known_error": "This sort of defect wasn't checked systematically, but donors' levels deeper than 0.1 eV were 0.4 eV from measured ones on average, and anion vacancies' 0.2 eV. Those checks against measurement, and any on this hybrid's levels in the notes, took its energies from VASP, and weren't repeated with our DFT code's, which are used here."}, "notes": ["Charges from +1 to −1 were calculated, in a supercell of 48 atoms whose images lie 10.2 Å apart. There, at one mean-value k-point, away from Γ, VASP relaxed twelve defect structures with PBEsol, and then, with r²SCAN+rVV10, the best at each charge that the defect held. A relaxation stops, often at its first step in the second functional, once it is predicted to gain under 4 meV more in the first or 8 meV in the second, and that gain is counted. One that runs out of steps may have up to 50 meV left. The size correction (after Kumagai and Oba) uses a static permittivity of 15.3 to 17.3 by axis.", "Only its likeliest places were calculated, so a lower one may have been missed. Only the nearest neighbours are listed, so longer bonds may be left out.", "In our tests on nine oxides of Zn, Cd or main-group metals, DD-RSH-CAM's gap was always wider than the measured one, by 0.7 eV on average. So this gap may be too wide, and levels may lie nearer one edge or both than is given.", "The remaining notes are on the crystal's structure and ground state.", "Without spin–orbit coupling, a narrow gap in r²SCAN+rVV10 of a compound of Sb, Te, Hg or Tl can be too wide as well as too narrow."], "values": {"host_band_gap_eV": 1.11, "stable_charges": [1, 0], "transition_levels": [{"charges": "+1/0", "above_valence_band_eV": 0.96, "below_conduction_band_eV": 0.16}]}, "structure": {"cell": {"a": 12.45, "b": 12.689, "c": 5.087}, "sites": [["Ba", "4g", 0.0289, 0.1734, 0], ["Ba", "4g", 0.1812, 0.5157, 0], ["Ba", "4h", 0.2445, 0.7391, 0.5], ["Sb", "4h", 0.0121, 0.3879, 0.5], ["Sb", "4h", 0.1121, 0.9785, 0.5], ["O", "4g", 0.2299, 0.1942, 0]], "relaxed_in": "r²SCAN+rVV10", "starting_structure": "a measured one from the Crystallography Open Database"}, "ground_state": {"method": "r²SCAN+rVV10", "program": "our DFT code", "energy_above_hull_meV_per_atom": 0, "magnetic_order": "none"}, "notes_on_the_results": {"notes": ["VASP then ran DD-RSH-CAM on three of the defect's structures and on the perfect cell, with the atoms held. Those are the states that were stable in r²SCAN or might become so, and the hybrid hasn't tested any other charge. The valence-band top is the perfect cell's highest level, moved by r²SCAN's step from its k-point to the true top, and the gap of 1.1 eV is DD-RSH-CAM's by our DFT code. These values leave out spin–orbit coupling, which narrows the ground state's gap by 0.05 eV. DD-RSH-CAM's share of exact exchange falls from 100% at short range to 13% at long range, which is the inverse of the crystal's electronic permittivity, and is half way between at 0.4 Å. Our DFT code then ran each of VASP's DD-RSH-CAM supercells again, with its own PAW files, starting from VASP's spins, and sought no other spin. The hybrid's energies and forces, the potentials for its size corrections and the perfect cell's levels are all our DFT code's. VASP's runs give only the shapes and heights of the defect's orbitals, which decide whether a state counts, and the atoms' shares of the spin.", "As the Fermi level rises through the gap, the defect's charge goes from +1 to 0. (+1/0) lies 0.96 eV above the valence-band top and 0.16 eV below the conduction-band bottom. No negative state was found to be stable in the gap (though the crossing (0/−1) lies only 0.17 eV inside the conduction band).", "Counting from the valence-band top, the study from r²SCAN+rVV10's energies, in HSE06's gap of 1.0 eV, has (+1/0) at 0.68 eV; (0/−1) at 0.79 eV. That puts (+1/0) 0.28 eV and (0/−1) 0.17 eV below HSE06's conduction-band bottom. That study's energy at a charge of 0 isn't plain r²SCAN's, whose self-interaction tends to spread a carrier. The trapped electron's energy is taken from its orbital, as calculated in the same structure without that carrier. Not all of that study's levels are settled. That study's figures are by VASP.", "At a charge of +1, it has 1 O at 0.97 Å. At a charge of 0, with one unpaired electron and 64% of the atoms' spin on two Sb, it has 1 O at 0.97 Å."]}, "run_times": {"this_property": ["Our DFT code, r²SCAN DFPT permittivity and Born charges with their ground state (24 atoms, 72 k-points, further k-points of its own for the field's response): 3.9 min on 16 vCPUs (AMD EPYC).", "Our DFT code, RPA@r²SCAN dielectric matrix at one q-point with its ground state (24 atoms, 2 k-points, 3,352 empty bands, 100 eV screening cutoff): 5.2 min on 16 vCPUs (AMD EPYC).", "Our DFT code, DD-RSH-CAM single point (24 atoms, 8 k-points): 2.2 min on 32 vCPUs (AMD EPYC).", "Our DFT code, DD-RSH-CAM's screened stand-in single point with band energies (24 atoms, 8 k-points, bands at 4 k-points): 3.6 min on 32 vCPUs (AMD EPYC).", "Our DFT code, r²SCAN single point (24 atoms, 12 k-points): 23 s on 4 vCPUs (AMD EPYC).", "Our DFT code, r²SCAN single point (24 atoms, 72 k-points): 17 s on 16 vCPUs (AMD EPYC).", "Our DFT code, r²SCAN single point with band energies, 4 runs (24 atoms, 32 k-points): from 22 s (bands at 34 k-points) to 46 s (bands at 67 k-points) on 16 vCPUs (AMD EPYC), summing to 1.9 min.", "Our DFT code, HSE06 single point with band energies (24 atoms, 8 k-points, bands at 4 k-points): 3.8 min on 32 vCPUs (AMD EPYC).", "Our DFT code, r²SCAN single point with band energies (24 atoms, 32 k-points, bands at 4 k-points): 16 s on 16 vCPUs (AMD EPYC).", "Our DFT code, r²SCAN DFPT Γ-point phonons, permittivity and Born charges with their ground state (24 atoms, 72 k-points, further k-points of its own for the field's response): 7.5 min on 16 vCPUs (AMD EPYC).", "pydefect, finite-size charge corrections, 25 runs: 2 to 5 s each on 4 vCPUs, summing to 68 s.", "Our DFT code, DD-RSH-CAM single point of a supercell, 4 runs (1 k-point): from 8.0 min to 20 min (both of those: 49 atoms) on 4 vCPUs (Intel Xeon), summing to 48 min.", "Its runs, timed or not, include those on the perfect crystal, and the semilocal search for the defect's structures."]}}